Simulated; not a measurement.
{"formula": "Sc8CuGa2", "space_group": "C2/m", "property": "Bader charges", "method": {"name": "r²SCAN, with Bader's analysis of an all-electron density by linearised augmented plane waves (LAPW), on the structure that was relaxed by PAW", "program": "The DFT code, after a first analysis in the DFT code", "known_error": "LAPW is used since a first analysis by PAW showed a very flat density between the atoms. There a small change of the density can create, remove or multiply the electrons outside the atoms, and the DFT code warns that even a small error or strain can change an atom's charge by over 1 e. We give no figure for LAPW's own error, and these values are for one functional, one volume and one k-mesh, and for its default basis. A larger basis can still change or remove a faint maximum."}, "notes": ["Sites are numbered by element in the order of the structure's list, and are given only where an element's atoms differ by 0.05 e or more.", "A Bader charge is not an oxidation state: in a salt it's usually smaller, and in an alloy it also counts how the atoms share the space.", "Our own script averages the atoms' charges, and gives any maximum of the density on a bond between two like atoms of a non-metal or metalloid to those atoms.", "Electrons between the atoms, as in an electride, count as an atom's unless the density has a maximum there."], "caution": "The crystal's structure or ground state is in some doubt; see the notes after the results.", "values": {"mean_charges_e": {"Sc": 1.05, "Cu": -2.97, "Ga": -2.71}, "charges_of_unlike_sites_e": {"Sc1": 1.04, "Sc2": 1.16, "Sc3": 1.13, "Sc4": 0.86}, "mean_basin_volumes_Å3": {"Sc": 15.9, "Cu": 35.4, "Ga": 35.5}}, "structure": {"cell": {"a": 16.936, "b": 4.611, "c": 6.195, "beta": 104.79}, "sites": [["Sc", "4i", 0.0918, 0, 0.4598], ["Sc", "4i", 0.1553, 0, 0.9728], ["Sc", "4i", 0.2921, 0, 0.6923], ["Sc", "4i", 0.4779, 0, 0.2212], ["Cu", "2a", 0, 0, 0], ["Ga", "4i", 0.3152, 0, 0.2624]], "relaxed_in": "r²SCAN", "starting_structure": "a calculated one from the Alexandria database"}, "ground_state": {"method": "r²SCAN", "program": "dft", "energy_above_hull_meV_per_atom": 68, "magnetic_order": "antiferromagnetic", "kind_of_order_is_decided_in_this_method": false}, "notes_on_the_results": {"notes": ["LAPW finds no maxima of the density that belong to no atom, but a small change of the density could create some.", "A run by PAW on the same build, with a cutoff of 700 eV, has no electrons outside the atoms, and the same charges within 0.01 e.", "The LAPW run was spin-polarised, and its cell of 22 atoms ended with an absolute magnetisation of 5.60 μB, for the first analysis's 5.51. Its warning lost_moment compares with the moments that it began with.", "The remaining notes are on the crystal's structure and ground state.", "The magnetic order is undecided, since the lowest states are too close to rank with confidence. DFT often gives a metal weak moments that the real one lacks, so this one's may not be real."]}, "run_times": {"this_property": ["r²SCAN single point with Bader charges (22 atoms, 196 k-points, spin-polarised): 3.7 min on 16 vCPUs (AMD EPYC).", "r²SCAN all-electron LAPW single point with Bader charges (22 atoms, 196 k-points, spin-polarised): 28 min on 16 vCPUs (Intel Xeon).", "r²SCAN single point with Bader charges (22 atoms, 196 k-points, spin-polarised, 700 eV cutoff): 2.0 min on 16 vCPUs (Intel Xeon).", "Together these used 9.1 vCPU-hours."]}}